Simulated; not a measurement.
{"formula": "In3Ga9Al2", "space_group": "Immm", "property": "optical response and colour of a metal", "method": {"name": "r²SCAN", "program": "dft", "known_error": "In our tests on 21 metals, its reflectance near 633 nm missed the measured one by 4 percentage points in the median, but by 19 to 28 in copper, TiN and AuAl₂, and in an earlier test by 38 in VN."}, "notes": ["The spectrum is that of independent particles, without local fields or spin–orbit coupling. The free electrons' damping isn't calculated, but taken as 0.1 eV. The transitions between bands are smeared by 0.1 eV, and their lifetimes, which would smooth peaks and dips, are left out.", "A reflectance is a flat surface's at normal incidence, and the colour is that of its mirror reflection in daylight. They and ε are means over polarisations. The film is free-standing and has that mean ε, and the sunlight is AM1.5G. The sphere is far smaller than the wavelength, and a value for a range is a mean over photon energy.", "The lowest plasmon is taken as the first energy at which ε₁ rises through zero with an ε₂ under 2, or under 5 if that zero is sharp. The strongest peak of energy loss can lie far higher. Over 8 eV ε₁ often grazes zero, so the plasmon can be many eV wide, and another zero could have counted. Its energy hasn't been tested against measurement."], "values": {"unscreened_plasma_energy_of_free_electrons_eV": 6.86, "least_unscreened_plasma_energy_over_polarisations_eV": 6.13, "polarisation_of_plasmon_and_onset": "along a", "lowest_plasmon_eV": 13.16, "interband_onset_eV": null, "reflectance_percent": {"450 nm": 88, "550 nm": 88, "633 nm": 87, "650 nm": 87}, "permittivity_at_633_nm": {"ε1": -51, "ε2": 30}, "interband_ε2": {"0.5 eV": 225, "0.75 eV": 143, "1 eV": 113, "1.25 eV": 91, "1.5 eV": 64, "2 eV": 28, "3 eV": 8.0, "5 eV": 1.6}, "plasmonic_quality_−ε1/ε2_at_633_nm": 1.7, "colour_CIELAB": {"L*": 95, "a*": 0, "b*": 0, "C*": 0}, "sunlight_absorbed_by_an_opaque_piece_percent": 13, "daylight_through_a_10_nm_film_percent": 8, "width_of_hyperbolic_range_eV": 0.0, "absorption_of_a_small_sphere_in_water_um2_per_um3": {"400 to 700 nm": 3.5, "700 to 1350 nm": 1.1}, "mean_interband_ε2_from_800_to_2500_nm": 119}, "structure": {"cell": {"a": 4.116, "b": 10.842, "c": 12.369}, "sites": [["In", "2a", 0, 0, 0], ["In", "4i", 0, 0, 0.3165], ["Ga", "2d", 0.5, 0, 0.5], ["Ga", "8l", 0, 0.2841, 0.145], ["Ga", "8l", 0, 0.3796, 0.3423], ["Al", "4h", 0, 0.1982, 0.5]], "relaxed_in": "r²SCAN", "starting_structure": "a calculated one from the Alexandria database"}, "ground_state": {"method": "r²SCAN", "program": "dft", "energy_above_hull_meV_per_atom": 81, "magnetic_order": "none"}, "notes_on_the_results": {"notes": ["The free electrons' plasma energy is 6.86 eV (7.7 along a, 6.6 along b and 6.1 along c). The plasmon is given for light polarised along a, where the crystal conducts best. With the transitions between bands, the lowest plasmon lies at 13.16 eV, where that polarisation's ε₁ rises through zero and ε₂, with the free electrons' part, is 0.09.", "For light polarised along a, the ε₂ of the transitions between bands is already over 1 at 0.3 eV, the lowest energy that is looked at, so no onset is given. A clear window, in which it stays under 1 just above the plasmon, is looked for only where the plasmon lies under 5 eV.", "At 633 nm, depending on the polarisation, it reflects 86% along a, 89% along b and 86% along c, a contrast of 3 points.", "The absorption of a small sphere of it in water has no strong, clear peak between 0.5 and 5 eV, but rises to 37 μm² per μm³ by 5 eV. The sphere's plasmon needs ε₁ near −3.5 and a small ε₂."]}, "run_times": {"this_property": ["r²SCAN single point with independent-particle optics (14 atoms, 216 k-points, 108-point k-mesh for the optics, 165 bands, k·p interpolation between the k-points): 3.0 min on 4 vCPUs (AMD EPYC)."]}}